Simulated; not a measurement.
{"series": "Permittivity and gap: perovskite SrMO₃ with 1 Al for M and 1 F for O in 8 formula units, in the lowest arrangement found, stress-free", "what_changes": "M", "about": "These values are gathered from the members' own records, and the series may have further members that aren't given here. A pair of members is compared in the methods that have both. The methods disagree on it if two put it in opposite orders, each by more than any stated margin, and it's otherwise too close to tell if one is within that margin. Signs are counted likewise. A percentage is null where the mean size is within the margin. Agreement between methods doesn't show that they're right.", "quantities": [{"quantity": "1000 over the mean static permittivity", "methods_and_checks": [{"for": ["Hf", "Zr"], "about": "DFT in VASP at 0 K, in small ordered cells, from structures that the learned potential PET-MAD proposed. Each functional has its own relaxations. A ferroelectric cell's permittivity is that of one frozen domain. So a dopant or strain that makes it more polar can lower it here, and yet raise it at room temperature, by bringing the Curie point nearer. No such permittivity has a check against measurements. Of the checks against measurements that bear on such cells, r²SCAN+rVV10 passed 2 and missed 1, as the members' records say. It missed the check of changes with doping and alloying. A doped cell is one arrangement in one shape of cell, either of which can decide the sign of a change."}, {"for": ["Ti"], "about": "DFT in VASP at 0 K, in small ordered cells, from structures that the learned potential PET-MAD proposed. Each functional has its own relaxations. A ferroelectric cell's permittivity is that of one frozen domain. So a dopant or strain that makes it more polar can lower it here, and yet raise it at room temperature, by bringing the Curie point nearer. No such permittivity has a check against measurements. Of the checks against measurements that bear on such cells, r²SCAN+rVV10 passed 2 and missed 3, as the members' records say. It missed the check of changes with doping and alloying. A doped cell is one arrangement in one shape of cell, either of which can decide the sign of a change. Undoped SrTiO₃ is slightly ferroelectric here in r²SCAN+rVV10 and PBEsol, but not in the LDA, so a change that undoes this can raise its permittivity. The real crystal isn't polar even when cold, because of its ions' quantum motion, which is left out here."}], "members": [{"member": "Hf", "note": "By formal charges, its ions' shifts give a polarisation in µC/cm² of 2 in r²SCAN+rVV10, 2.3 in PBEsol and 2.4 in the LDA.", "r²SCAN+rVV10": 35.7, "PBEsol": 33.9, "LDA": 36.4}, {"member": "Ti", "note": "By formal charges, its ions' shifts give a polarisation in µC/cm² of 8.4 in r²SCAN+rVV10, 11 in PBEsol and 7 in the LDA. Its own record lists a doubt.", "r²SCAN+rVV10": 5.2, "PBEsol": 4.9, "LDA": 6.6}, {"member": "Zr", "note": "By formal charges, its ions' shifts give a polarisation in µC/cm² of 2.6 in r²SCAN+rVV10, 2.8 in PBEsol and 2.9 in the LDA. Its own record lists a doubt.", "r²SCAN+rVV10": 29.9, "PBEsol": 28.4, "LDA": 31.8}], "agreement": {"margin": 0.5, "all methods": {"on_each_member's_sign": {"agree": 3, "disagree": 0}, "on_each_pair's_order": {"agree": 3, "disagree": 0}}, "PBEsol against r²SCAN+rVV10": {"on_each_member's_sign": {"agree": 3, "disagree": 0}, "on_each_pair's_order": {"agree": 3, "disagree": 0}, "mean_difference": -1.2, "mean_absolute_difference_as_percent_of_the_mean_size": 5.1, "mean_absolute_difference_in_changes_between_members_as_percent_of_their_mean_size": 4.9}, "LDA against r²SCAN+rVV10": {"on_each_member's_sign": {"agree": 3, "disagree": 0}, "on_each_pair's_order": {"agree": 3, "disagree": 0}, "mean_difference": 1.33, "mean_absolute_difference_as_percent_of_the_mean_size": 5.6, "mean_absolute_difference_in_changes_between_members_as_percent_of_their_mean_size": 3.9}}}, {"quantity": "the permittivity between fields of ±1 MV/cm along the most polarisable axis", "methods_and_checks": [{"for": ["Hf", "Zr"], "about": "DFT in VASP at 0 K, in small ordered cells, from structures that the learned potential PET-MAD proposed. Each functional has its own relaxations. For such cells it has no check against measurements. A doped cell is one arrangement in one shape of cell, either of which can decide the sign of a change."}, {"for": ["Ti"], "about": "DFT in VASP at 0 K, in small ordered cells, from structures that the learned potential PET-MAD proposed. Each functional has its own relaxations. Of the checks against measurements that bear on such cells, r²SCAN+rVV10 passed none and missed 1, as the members' records say. A doped cell is one arrangement in one shape of cell, either of which can decide the sign of a change."}], "members": [{"member": "Hf", "r²SCAN+rVV10": 29.9, "PBEsol": 32.2, "LDA": 29.9}, {"member": "Ti", "note": "Its own record lists a doubt.", "r²SCAN+rVV10": 131.0, "PBEsol": 142.0, "LDA": 114.0}, {"member": "Zr", "note": "Its own record lists a doubt.", "r²SCAN+rVV10": 36.6, "PBEsol": 39.7, "LDA": 35.2}], "agreement": {"margin": 3.4, "all methods": {"on_each_member's_sign": {"agree": 3, "disagree": 0}, "on_each_pair's_order": {"agree": 3, "disagree": 0}}, "PBEsol against r²SCAN+rVV10": {"on_each_member's_sign": {"agree": 3, "disagree": 0}, "on_each_pair's_order": {"agree": 3, "disagree": 0}, "mean_difference": 5.47, "mean_absolute_difference_as_percent_of_the_mean_size": 8.3, "mean_absolute_difference_in_changes_between_members_as_percent_of_their_mean_size": 8.6}, "LDA against r²SCAN+rVV10": {"on_each_member's_sign": {"agree": 3, "disagree": 0}, "on_each_pair's_order": {"agree": 3, "disagree": 0}, "mean_difference": -6.13, "mean_absolute_difference_as_percent_of_the_mean_size": 9.3, "mean_absolute_difference_in_changes_between_members_as_percent_of_their_mean_size": 16.8}}}, {"quantity": "the gap, in eV", "methods_and_checks": ["DFT in VASP at 0 K, in small ordered cells, from structures that the learned potential PET-MAD proposed. Each functional has its own relaxations, but for the hybrids and any G₀W₀, which are on the r²SCAN+rVV10 structures. Of the checks against measurements that bear on such cells, HSE06 passed 1 and missed none, as the members' records say. A doped cell is one arrangement in one shape of cell, either of which can decide the sign of a change."], "members": [{"member": "Hf", "r²SCAN+rVV10": 4.57, "PBEsol": 4.05, "LDA": 4.07, "HSE06": 5.65, "dielectric-dependent hybrid": 6.25}, {"member": "Ti", "note": "Its own record lists a doubt.", "r²SCAN+rVV10": 2.18, "PBEsol": 1.83, "LDA": 1.83, "HSE06": 3.31, "dielectric-dependent hybrid": 3.37}, {"member": "Zr", "note": "Its own record lists a doubt.", "r²SCAN+rVV10": 4.11, "PBEsol": 3.62, "LDA": 3.67, "HSE06": 5.17, "dielectric-dependent hybrid": 5.68}], "agreement": {"margin": 0.02, "all methods": {"on_each_member's_sign": {"agree": 3, "disagree": 0}, "on_each_pair's_order": {"agree": 3, "disagree": 0}}, "PBEsol against r²SCAN+rVV10": {"on_each_member's_sign": {"agree": 3, "disagree": 0}, "on_each_pair's_order": {"agree": 3, "disagree": 0}, "mean_difference": -0.453, "mean_absolute_difference_as_percent_of_the_mean_size": 12.5, "mean_absolute_difference_in_changes_between_members_as_percent_of_their_mean_size": 7.1}, "LDA against r²SCAN+rVV10": {"on_each_member's_sign": {"agree": 3, "disagree": 0}, "on_each_pair's_order": {"agree": 3, "disagree": 0}, "mean_difference": -0.43, "mean_absolute_difference_as_percent_of_the_mean_size": 11.9, "mean_absolute_difference_in_changes_between_members_as_percent_of_their_mean_size": 6.3}, "HSE06 against r²SCAN+rVV10": {"on_each_member's_sign": {"agree": 3, "disagree": 0}, "on_each_pair's_order": {"agree": 3, "disagree": 0}, "mean_difference": 1.09, "mean_absolute_difference_as_percent_of_the_mean_size": 30.1, "mean_absolute_difference_in_changes_between_members_as_percent_of_their_mean_size": 2.9}, "dielectric-dependent hybrid against r²SCAN+rVV10": {"on_each_member's_sign": {"agree": 3, "disagree": 0}, "on_each_pair's_order": {"agree": 3, "disagree": 0}, "mean_difference": 1.48, "mean_absolute_difference_as_percent_of_the_mean_size": 40.9, "mean_absolute_difference_in_changes_between_members_as_percent_of_their_mean_size": 20.5}}}]}